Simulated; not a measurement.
{"formula": "TeO2", "space_group": "Pnma", "property": "relaxed structure and formation energy", "method": {"name": "r²SCAN+rVV10", "program": "our DFT code", "known_error": "On crystals of molecules or chains in our tests, it missed measured formation enthalpies by 0.07 eV per atom and volumes by 3% on average. Its competing phases and elements may have used any of our builds. Put on one zero, their energies agreed within 0.13 meV per atom in nine of ten, but about one magnetic run in fifty ended in another state."}, "notes": ["A learned potential took the relaxation's first steps, and DFT finished it. No distortion of lower symmetry was looked for, except any that an order of spins or orbitals brings, so the crystal may be unstable against one.", "The values with spin–orbit coupling rest on a further run, with no atom moved. All the others leave it out. In our tests on six compounds, our DFT code and VASP differed by 0.01 eV per atom on average in the coupling's effect on the formation energy.", "The hull is built from a list of measured and predicted phases of these elements, in the same method. Most of those were relaxed by a learned potential and then loosely by DFT, which in a few left the potential's cell as it was.", "A label such as O1 counts that element's sites, in the structure's order.", "The formation energy is relative to trigonal Te and O₂ molecules.", "The gap in r²SCAN+rVV10 is typically 20 to 30% too narrow, by our tests."], "caution": "Some of these results are doubtful; see the notes after them.", "structure": {"cell": {"a": 5.367, "b": 3.901, "c": 8.111}, "sites": [["Te", "4c", 0.2408, 0.25, 0.0697], ["O", "4c", 0.3827, 0.25, 0.5123], ["O", "4c", 0.4177, 0.25, 0.875]], "relaxed_in": "r²SCAN+rVV10", "before_relaxation": {"source": "a calculated one from the Alexandria database", "space_group": "Pnma", "cell": {"a": 5.441, "b": 3.972, "c": 8.89}, "sites": [["Te", "4c", 0.2421, 0.25, 0.0617], ["O", "4c", 0.3863, 0.25, 0.5174], ["O", "4c", 0.4193, 0.25, 0.8828]]}}, "values": {"formation_energy_eV_per_atom": -1.052, "energy_above_hull_meV_per_atom": 69, "cohesive_energy_eV_per_atom": 3.79, "band_gap_eV": 3.38, "gap_is_direct": false, "least_direct_gap_eV": 3.46, "density_g_per_cm3": 6.24, "volume_Å3_per_atom": 14.15, "magnetic_order": "none", "formation_energy_with_spin_orbit_eV_per_atom": -1.033, "band_gap_with_spin_orbit_eV": 3.33, "least_direct_gap_with_spin_orbit_eV": 3.41, "dimensions_of_bonding": 1, "is_polar": false, "nearest_neighbours_Å": {"Te–O": 1.84}, "neighbours": {"Te": "4 O (1 at 1.84, 1 at 2.03 and 2 at 2.11 Å)", "O1": "3 Te (1 at 2.03 and 2 at 2.11 Å)", "O2": "1 Te at 1.84 Å"}, "lowest_mixture_of_other_formulas": [{"formula": "Te4O9", "space_group": "R-3", "share_of_atoms": 0.963, "formation_energy_eV_per_atom": -1.097, "structure_is_from": "the Materials Project"}, {"formula": "Te", "share_of_atoms": 0.037}], "energy_above_that_mixture_meV_per_atom": 4}, "measured": ["Measured on TeO2 (P43212): band gap 3.69 eV (powder, 295 K, diffuse reflectance).", "Measured on TeO2 (P41212): band gap 3.58 eV (powder, 295 K, diffuse reflectance).", "Measured on TeO2 (P41212): cohesive energy 241.8 kcal/mol.", "Measured on TeO2 (phase not stated): density 5.91 g/cm³ (one of two forms listed, form not named).", "Measured on TeO2 (paratellurite, P41212): density 6 g/cm³ (293 K).", "Measured on TeO2 (paratellurite, P41212): density 5.9 g/cm³ (single crystal, 293 K).", "Measured on TeO2 (P41212): formation enthalpy -324.8 kJ/mol.", "Measured on TeO2 (P41212): formation enthalpy -322.4 kJ/mol (298 K).", "Measured on TeO2 (P41212): formation enthalpy -325.5 kJ/mol (298 K).", "Measured on TeO2 (α, P41212): optical gap 3.75 eV.", "Measured on TeO2 (alpha-TeO2 (paratellurite), P41212): smallest direct gap 3.79 eV (powder, diffuse reflectance spectroscopy).", "Measured on TeO2 (P41212): volume 14.70 Å³/atom (diffraction)."], "notes_on_the_results": {"notes": ["In a separate calculation of its elastic constants at 0 K, a strain lowered the structure's energy, so it came out mechanically unstable. These values are for it undistorted.", "Through its 4 O, Te shares edges with 2 Te, and corners with 2 Te (Te–O–Te 135°).", "The strongest bonds, judged by their lengths, form chains, and the shortest contact between those is O–O at 2.66 Å.", "The crystal lies 69 meV per atom above another structure of this formula, a measured one (COD 1530871) in space group P4_32_12, whose strongest bonds, judged by their lengths, form a three-dimensional network. That structure has a formation energy of −1.121 eV per atom and 14.6 Å³ per atom, and is listed with 12 atoms in its primitive cell. On its own mesh of k-points, that structure's gap is 3.5 eV in r²SCAN+rVV10.", "No moments survive from a start with parallel spins.", "The band gap is indirect, from a point near k = (0.43, 0.42, 0) to a point near k = (0, 0.32, 0). The least direct gap lies at a point near k = (0, 0.33, 0). Here k is in the reciprocal axes of the conventional cell."]}, "run_times": {"relaxation_and_ground_state": ["The learned potential PET-MAD, first guess at the structure, which DFT may not use (12 atoms): 17 s on 4 vCPUs (Intel Xeon).", "Our DFT code, r²SCAN+rVV10 single point, 2 runs (12 atoms): 6 s (36 k-points) and 9 s (48 k-points, spin-polarised) on 4 vCPUs (AMD EPYC).", "Our DFT code, r²SCAN+rVV10 relaxation (12 atoms, 48 k-points, 9 steps): 27 s on 4 vCPUs (AMD EPYC).", "Our DFT code, r²SCAN+rVV10 relaxation (12 atoms, 210 k-points, 2 steps): 5 s on 16 vCPUs (AMD EPYC).", "Our DFT code, r²SCAN+rVV10 single point with band energies (12 atoms, 48 k-points, bands at 89 k-points): 8 s on 16 vCPUs (AMD EPYC).", "Our DFT code, r²SCAN+rVV10 single point with band energies, 2 runs (12 atoms, 48 k-points): 9 s (bands at 33 k-points) and 9 s (bands at 30 k-points) on 4 vCPUs (AMD EPYC).", "Our DFT code, r²SCAN+rVV10+SOC single point with band energies (12 atoms, 36 k-points, bands at 16 k-points): 9 s on 16 vCPUs (AMD EPYC).", "Together these used 11 vCPU-minutes."]}}